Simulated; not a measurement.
{"formula": "LaBiOSe2", "space_group": "P4/nmm", "property": "relaxed structure and formation energy", "method": {"name": "r²SCAN+rVV10", "program": "dft", "known_error": "On layered crystals in our tests, it missed measured formation enthalpies by 0.08 eV per atom and volumes by 1.9% on average. Its competing phases and elements may have used one too. Put on one zero, their energies agreed within 0.13 meV per atom in nine of ten, but about one magnetic run in fifty ended in another state."}, "notes": ["A learned potential took the relaxation's first steps, and DFT finished it. No distortion of lower symmetry was looked for, except any that an order of spins or orbitals brings, so the crystal may be unstable against one.", "The values with spin–orbit coupling rest on a further run, with no atom moved. All the others leave it out. In our tests on four compounds of Pb, formation energies lay 0.12 eV per atom below measured enthalpies on average without the coupling, and 0.03 below with it.", "The hull is built from a list of measured and predicted phases of these elements, in the same method. Most of those were relaxed by a learned potential and then loosely by DFT, which in a few left the potential's cell as it was.", "Without spin–orbit coupling, which lowers free atoms of Tl, Pb, Bi and Po, the cohesive energy is too high.", "A label such as Se1 counts that element's sites, in the structure's order.", "The formation energy is relative to double hcp La, rhombohedral Bi, O₂ molecules and trigonal Se.", "Our list of phases has no other structure of this formula, so none was compared.", "Its two gaps alone don't show whether spin–orbit coupling has inverted the bands.", "Without spin–orbit coupling, the gap in r²SCAN+rVV10 of a compound of Pb, Bi or Po can be far wider than the real one, as it is in PbTe and Bi₂Te₃.", "With spin–orbit coupling a gap in r²SCAN+rVV10 is usually too narrow, unless the bands are inverted, so it needn't be nearer the real one than the gap without."], "values": {"formation_energy_eV_per_atom": -1.94, "energy_above_hull_meV_per_atom": 0, "cohesive_energy_eV_per_atom": 4.95, "band_gap_eV": 0.87, "gap_is_direct": true, "least_direct_gap_eV": 0.87, "density_g_per_cm3": 6.97, "volume_Å3_per_atom": 24.88, "magnetic_order": "none", "formation_energy_with_spin_orbit_eV_per_atom": -1.895, "band_gap_with_spin_orbit_eV": 0.33, "least_direct_gap_with_spin_orbit_eV": 0.33, "dimensions_of_bonding": 2, "is_polar": false, "nearest_neighbours_Å": {"La–O": 2.39, "Bi–Se": 2.63}, "neighbours": {"La": "4 O at 2.39 Å and 4 Se at 3.29 Å [1 more Se at 3.96 Å]", "Bi": "6 Se (1 at 2.63, 4 at 2.95 and 1 at 3.44 Å)", "O": "4 La at 2.39 Å", "Se1": "5 Bi (4 at 2.95 and 1 at 3.44 Å)", "Se2": "1 Bi at 2.63 Å and 4 La at 3.29 Å"}, "shortest_distances_of_other_pairs_Å": {"La–La": 3.79}, "lowest_mixture_of_other_formulas": [{"formula": "Bi2Se3", "space_group": "R-3m", "share_of_atoms": 0.5, "formation_energy_eV_per_atom": -0.439, "structure_is_from": "the Materials Project"}, {"formula": "La2O2Se", "space_group": "P-3m1", "share_of_atoms": 0.5, "formation_energy_eV_per_atom": -3.43, "structure_is_from": "the Materials Project"}], "energy_above_that_mixture_meV_per_atom": -6}, "structure": {"origin_choice": 2, "cell": {"a": 4.122, "c": 14.644}, "sites": [["La", "2c", 0.25, 0.25, 0.0829], ["Bi", "2c", 0.25, 0.25, 0.6328], ["O", "2a", 0.75, 0.25, 0], ["Se", "2c", 0.25, 0.25, 0.3978], ["Se", "2c", 0.25, 0.25, 0.8121]], "relaxed_in": "r²SCAN+rVV10", "before_relaxation": {"source": "a calculated one from the Materials Project", "space_group": "P4/nmm", "origin_choice": 2, "cell": {"a": 4.154, "c": 14.844}, "sites": [["La", "2c", 0.25, 0.25, 0.0817], ["Bi", "2c", 0.25, 0.25, 0.6327], ["O", "2a", 0.75, 0.25, 0], ["Se", "2c", 0.25, 0.25, 0.3933], ["Se", "2c", 0.25, 0.25, 0.8116]]}}, "notes_on_the_results": {"notes": ["Through its 4 O and 4 Se, La shares faces with 4 La, edges with 4 La, and corners with 4 La and 4 Bi. Through its 6 Se, Bi shares edges with 8 Bi, and corners with 4 La and 4 Bi (Bi–Se–Bi 163°).", "The strongest bonds, judged by their lengths, form layers, and the shortest contact between those is Bi–Se at 3.44 Å.", "The relaxed crystal is itself among the listed phases, one from the Materials Project, and the Materials Project or the COD lists a sample in its space group.", "No moments survive from a start with parallel spins.", "The band gap is direct, at a point near k = (0.47, 0, 0.02). Here k is in the reciprocal axes of the conventional cell."]}, "run_times": {"relaxation_and_ground_state": ["r²SCAN+rVV10 single point, 3 runs (10 atoms): from 9 s (50 k-points) to 21 s (256 k-points) on 4 vCPUs (AMD EPYC), summing to 44 s.", "r²SCAN+rVV10 relaxation (10 atoms, 72 k-points, 7 steps): 26 s on 4 vCPUs (AMD EPYC).", "r²SCAN+rVV10 relaxation (10 atoms, 243 k-points, 2 steps): 10 s on 16 vCPUs (AMD EPYC).", "r²SCAN+rVV10 single point with band energies (10 atoms, 128 k-points, bands at 79 k-points): 12 s on 16 vCPUs (AMD EPYC).", "r²SCAN+rVV10 single point with band energies, 5 runs (10 atoms, 128 k-points): from 11 s (bands at 10 k-points) to 14 s (bands at 21 k-points) on 4 vCPUs (AMD EPYC), summing to 63 s.", "r²SCAN+rVV10+SOC single point with band energies, 2 runs (10 atoms, 50 k-points): 13 s (bands at 10 k-points) and 23 s (with a search for the band edges over many further k-points) on 16 vCPUs (AMD EPYC).", "Together these used 24 vCPU-minutes."]}}